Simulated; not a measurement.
{"formula": "Fe3RuIr12", "space_group": "P4/mmm", "property": "Bader charges", "method": {"name": "r²SCAN, with Bader's analysis of the density", "program": "our DFT code", "known_error": "In our tests on over 100 crystals, our DFT code's and VASP's mean charges of an element differed by 0.01 e in the median, and by about 0.3 e at most, in perchlorates, where our DFT code's match a calculation with all the electrons."}, "notes": ["Sites are numbered by element in the order of the structure's list, and are given only where an element's atoms differ by 0.05 e or more.", "A Bader charge is not an oxidation state: in a salt it's usually smaller, and in an alloy it also counts how the atoms share the space.", "Our own script averages the atoms' charges, and gives any maximum of the density on a bond between two like atoms of a non-metal or metalloid to those atoms.", "Electrons between the atoms, as in an electride, count as an atom's unless the density has a maximum there.", "The values leave out spin–orbit coupling.", "The remaining notes are on the crystal's structure and ground state.", "r²SCAN puts the magnetic metals Cr, Fe and Co too low in energy beside many of their compounds, so one that has been made can seem unstable, most of all where that element is among its competing phases.", "r²SCAN can give a metal moments that are too large, or that the real one lacks, and can choose the wrong order."], "caution": "The crystal's structure or ground state is in some doubt; see the notes after the results.", "values": {"mean_charges_e": {"Fe": 0.91, "Ru": 0.42, "Ir": -0.26}, "charges_of_unlike_sites_e": {"Ir1": -0.32, "Ir2": -0.12, "Ir3": -0.31, "Ir4": -0.31, "Ir5": -0.21}, "mean_basin_volumes_Å3": {"Fe": 9.1, "Ru": 12.2, "Ir": 15.2}}, "structure": {"cell": {"a": 3.808, "c": 15.291}, "sites": [["Fe", "1a", 0, 0, 0], ["Fe", "2g", 0, 0, 0.2466], ["Ru", "1b", 0, 0, 0.5], ["Ir", "1c", 0.5, 0.5, 0], ["Ir", "1d", 0.5, 0.5, 0.5], ["Ir", "2h", 0.5, 0.5, 0.25], ["Ir", "4i", 0, 0.5, 0.1249], ["Ir", "4i", 0, 0.5, 0.3757]], "relaxed_in": "r²SCAN", "starting_structure": "a calculated one from the Alexandria database"}, "ground_state": {"method": "r²SCAN", "program": "our DFT code", "energy_above_hull_meV_per_atom": 13, "magnetic_order": "antiferromagnetic"}, "notes_on_the_results": {"notes": ["The remaining notes are on the crystal's structure and ground state.", "In its magnetic order, a distortion strains the crystal by up to 0.2%, which is averaged out in the structure that is given."]}, "run_times": {"this_property": ["Our DFT code, r²SCAN single point with Bader charges (32 atoms, 352 k-points, spin-polarised): 5.8 min on 16 vCPUs (Intel Xeon)."]}}